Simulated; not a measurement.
{"formula": "C20H11F2NO2", "space_group": "P-1", "property": "relaxed structure and formation energy", "method": {"name": "r²SCAN+rVV10", "program": "dft", "known_error": "On molecular and organic crystals with hydrogen in our tests, none with a Hubbard U, it put 14 formation energies 0.1 eV per atom below their measured enthalpies, and made volumes 5% too small, on average. Its competing phases and elements may have used any of our builds. Put on one zero, their energies agreed within 0.13 meV per atom in nine of ten, but about one magnetic run in fifty ended in another state."}, "notes": ["The hull is built from a list of measured and predicted phases of these elements, in the same method. Most of those were relaxed by a learned potential and then loosely by DFT, which in a few left the potential's cell as it was.", "The formation energy leaves out zero-point energy, which matters with so much hydrogen.", "The cohesive energy is relative to free atoms, and not to free molecules.", "An organic compound can lie far above the hull and still keep, since its bonds change only over high barriers.", "The groups are judged by their atoms' distances, and leave out bonds to metals.", "A label such as C1 counts that element's sites, in the structure's order.", "The formation energy is relative to graphite, H₂ molecules, O₂ molecules, N₂ molecules and F₂ molecules.", "Our list of phases has no other structure of this formula, so none was compared.", "In a crystal of molecules, the gap in r²SCAN+rVV10 was typically 35 to 45% narrower than by G₀W₀ in our tests."], "values": {"formation_energy_eV_per_atom": -0.167, "energy_above_hull_meV_per_atom": 292, "cohesive_energy_eV_per_atom": 5.5, "band_gap_eV": 2.17, "gap_is_direct": true, "least_direct_gap_eV": 2.17, "density_g_per_cm3": 1.58, "volume_Å3_per_atom": 9.82, "magnetic_order": "none", "covalent_groups_of_non_metals_per_formula_unit": {"C20H11F2NO2": 1}, "dimensions_of_bonding": 0, "is_polar": false, "nearest_neighbours_Å": {"C–H": 1.08, "C–O": 1.2, "C–F": 1.34, "C–N": 1.34, "C–C": 1.37}, "neighbours": {"C1, C2, C3, C4, C5, C8, C9, C12, C16, C17 and C20": "1 H at 1.08 to 1.09 Å and 2 C at 1.37 to 1.42 Å (C–C–C 119 to 121°)", "C6 and C11": "1 N at 1.34 Å and 2 C at 1.42 to 1.44 Å", "C7 and C14": "1 F at 1.34 to 1.35 Å and 2 C at 1.38 to 1.39 Å", "C10, C15 and C18": "3 C at 1.40 to 1.49 Å", "C13": "1 O at 1.38 Å and 2 C at 1.39 Å", "C19": "2 O at 1.20 and 1.36 Å and 1 C at 1.49 Å", "H1, H2, H3, H4, H5, H6, H7, H8, H9, H10 and H11": "1 C at 1.08 to 1.09 Å", "O1": "1 C at 1.20 Å", "O2": "2 C at 1.36 and 1.38 Å (117° apart)", "N": "2 C at 1.34 Å (119° apart)", "F1 and F2": "1 C at 1.34 to 1.35 Å"}, "lowest_mixture_of_other_formulas": [{"formula": "C", "share_of_atoms": 0.542}, {"formula": "NH4HF2", "space_group": "Pmna", "share_of_atoms": 0.222, "formation_energy_eV_per_atom": -1.183, "structure_is_from": "the Materials Project"}, {"formula": "H2O", "space_group": "R-3", "share_of_atoms": 0.167, "formation_energy_eV_per_atom": -1.067, "structure_is_from": "the Materials Project"}, {"formula": "CH4", "space_group": "I-43m", "share_of_atoms": 0.069, "formation_energy_eV_per_atom": -0.258, "structure_is_from": "the Materials Project"}], "energy_above_that_mixture_meV_per_atom": 292}, "structure": {"cell": {"a": 7.961, "b": 8.352, "c": 11.691, "alpha": 72.29, "beta": 77.31, "gamma": 74.99}, "sites": [["C", "2i", 0.033, 0.0998, 0.1919], ["C", "2i", 0.0622, 0.9675, 0.293], ["C", "2i", 0.0683, 0.4525, 0.7002], ["C", "2i", 0.0689, 0.0512, 0.6029], ["C", "2i", 0.0941, 0.3201, 0.805], ["C", "2i", 0.1273, 0.7757, 0.8098], ["C", "2i", 0.1943, 0.4514, 0.598], ["C", "2i", 0.2255, 0.9354, 0.6008], ["C", "2i", 0.2426, 0.1882, 0.8069], ["C", "2i", 0.259, 0.7932, 0.7027], ["C", "2i", 0.2948, 0.5246, 0.9106], ["C", "2i", 0.3128, 0.3851, 0.0162], ["C", "2i", 0.3446, 0.3225, 0.5973], ["C", "2i", 0.3653, 0.1914, 0.703], ["C", "2i", 0.4149, 0.668, 0.7072], ["C", "2i", 0.403, 0.7407, 0.0795], ["C", "2i", 0.4137, 0.6079, 0.1823], ["C", "2i", 0.4358, 0.5286, 0.8095], ["C", "2i", 0.4354, 0.3141, 0.394], ["C", "2i", 0.4592, 0.2559, 0.0209], ["H", "2i", 0.0464, 0.4436, 0.3036], ["H", "2i", -0.0005, 0.3217, 0.8874], ["H", "2i", 0.0454, 0.1584, 0.5245], ["H", "2i", 0.1309, 0.1166, 0.1109], ["H", "2i", 0.1863, 0.8754, 0.2945], ["H", "2i", 0.2058, 0.3852, 0.0916], ["H", "2i", 0.2645, 0.0842, 0.8877], ["H", "2i", 0.2865, 0.843, 0.0741], ["H", "2i", 0.3235, 0.9513, 0.5199], ["H", "2i", 0.3067, 0.6048, 0.2581], ["H", "2i", 0.4706, 0.151, 0.1026], ["O", "2i", 0.2955, 0.292, 0.3863], ["O", "2i", 0.4764, 0.3264, 0.4979], ["N", "2i", 0.1478, 0.6466, 0.9103], ["F", "2i", 0.1751, 0.5782, 0.4957], ["F", "2i", 0.51, 0.0655, 0.7011]], "relaxed_in": "r²SCAN+rVV10", "before_relaxation": {"source": "a measured one from the Crystallography Open Database", "space_group": "P-1", "cell": {"a": 8.306, "b": 9.057, "c": 11.423, "alpha": 69.94, "beta": 77.8, "gamma": 72.16}, "sites": [["C", "2i", 0.0148, 0.1091, 0.1858], ["C", "2i", 0.0382, 0.9769, 0.2866], ["C", "2i", 0.0774, 0.4748, 0.6845], ["C", "2i", 0.0886, 0.0412, 0.6107], ["C", "2i", 0.1008, 0.3434, 0.7898], ["C", "2i", 0.1387, 0.7643, 0.8193], ["C", "2i", 0.1988, 0.4746, 0.5829], ["C", "2i", 0.2371, 0.9266, 0.6108], ["C", "2i", 0.2418, 0.2158, 0.7937], ["C", "2i", 0.2667, 0.7833, 0.714], ["C", "2i", 0.2956, 0.5133, 0.9227], ["C", "2i", 0.3109, 0.3724, 0.029], ["C", "2i", 0.3405, 0.3494, 0.5831], ["C", "2i", 0.3602, 0.2205, 0.6894], ["C", "2i", 0.4149, 0.6589, 0.72], ["C", "2i", 0.4154, 0.7473, 0.0628], ["C", "2i", 0.4224, 0.6168, 0.1656], ["C", "2i", 0.4333, 0.5181, 0.8234], ["C", "2i", 0.4406, 0.3239, 0.3817], ["C", "2i", 0.4509, 0.2473, 0.0357], ["H", "2i", 0.0185, 0.4383, 0.3179], ["H", "2i", 0.0195, 0.341, 0.8598], ["H", "2i", 0.07, 0.1335, 0.5416], ["H", "2i", 0.1, 0.1182, 0.1183], ["H", "2i", 0.1399, 0.8964, 0.2883], ["H", "2i", 0.2231, 0.3666, 0.0948], ["H", "2i", 0.2573, 0.1273, 0.8657], ["H", "2i", 0.3202, 0.8353, 0.0569], ["H", "2i", 0.321, 0.9416, 0.5427], ["H", "2i", 0.3321, 0.6153, 0.2296], ["H", "2i", 0.459, 0.1564, 0.1062], ["O", "2i", 0.3176, 0.2872, 0.3782], ["O", "2i", 0.4688, 0.3559, 0.4818], ["N", "2i", 0.1535, 0.634, 0.9209], ["F", "2i", 0.1819, 0.6013, 0.4774], ["F", "2i", 0.4995, 0.0965, 0.6905]]}}, "measured": ["Measured at 290 K: a = 8.306 Å, b = 9.057 Å, c = 11.423 Å, α = 69.94°, β = 77.80° and γ = 72.16° (Acta Crystallographica C, 2005; COD 2015175). The relaxed volume is 7.4% smaller. In the measured cell, the relaxed fractional coordinates put every atom but H within 0.27 Å of its measured place, and every H within 0.39 Å. A measured place of H is often rough, above all where it was found with X-rays, which hardly see H and put it too near the atom that it is bonded to."], "notes_on_the_results": {"notes": ["DFT reaches this structure both by itself and after a learned potential has taken the relaxation's first steps. No distortion of lower symmetry was looked for, except any that an order of spins or orbitals brings, so the crystal may be unstable against one.", "Its volume ends 7% smaller and its cell's b ends 8% shorter than in the measured structure from which it began. The calculation leaves out thermal and zero-point expansion.", "The strongest bonds, judged by their lengths, form separate C₂₀H₁₁O₂NF₂ groups, and the shortest contact between those is H–O at 2.29 Å. Between atoms other than H it is O–O at 3.04 Å.", "No moments survive from a start with parallel spins.", "The band gap is direct, at the zone-boundary point k = (0.5, 0, 0). Here k is in the reciprocal axes of the conventional cell."]}, "run_times": {"relaxation_and_ground_state": ["The learned potential PET-MAD, first guess at the structure, which DFT may not use (72 atoms): 79 s on 4 vCPUs (AMD EPYC).", "r²SCAN+rVV10 single point, 2 runs (72 atoms, 12 k-points, spin-polarised): 13 to 27 s each on 16 vCPUs.", "r²SCAN+rVV10 relaxation, 5 runs (72 atoms): from 14 s (12 k-points, 2 steps) to 85 s (60 k-points, 2 steps) on 16 vCPUs, summing to 3.5 min.", "r²SCAN+rVV10 single point with band energies, 3 runs (72 atoms, 18 k-points): from 16 s (bands at 45 k-points) to 79 s (bands at 95 k-points) on 16 vCPUs, summing to 2.1 min.", "Together these used 1.8 vCPU-hours."]}}